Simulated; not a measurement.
{"formula": "Mg3Ag4In", "space_group": "R-3m", "property": "Bader charges", "method": {"name": "r²SCAN, with Bader's analysis of the density", "program": "our DFT code", "known_error": "In our tests on over 100 crystals, our DFT code's and VASP's mean charges of an element differed by 0.01 e in the median, and by about 0.3 e at most, in perchlorates, where our DFT code's match a calculation with all the electrons."}, "notes": ["Sites are numbered by element in the order of the structure's list, and are given only where an element's atoms differ by 0.05 e or more.", "A Bader charge is not an oxidation state: in a salt it's usually smaller, and in an alloy it also counts how the atoms share the space.", "Our own script averages the atoms' charges, and gives any maximum of the density on a bond between two like atoms of a non-metal or metalloid to those atoms.", "Electrons between the atoms, as in an electride, count as an atom's unless the density has a maximum there."], "structure": {"cell": {"a": 4.697, "c": 23.087}, "sites": [["Mg", "3a", 0, 0, 0], ["Mg", "6c", 0, 0, 0.2506], ["Ag", "6c", 0, 0, 0.123], ["Ag", "6c", 0, 0, 0.3735], ["In", "3b", 0, 0, 0.5]], "relaxed_in": "r²SCAN", "starting_structure": "a calculated one from the Materials Project"}, "values": {"mean_charges_e": {"Mg": 1.56, "Ag": -1.19, "In": 0.06}, "charges_of_unlike_sites_e": {"Ag1": -1.04, "Ag2": -1.33}, "mean_basin_volumes_Å3": {"Mg": 6.3, "Ag": 26.7, "In": 21.2}}, "ground_state": {"method": "r²SCAN", "program": "our DFT code", "energy_above_hull_meV_per_atom": 0, "magnetic_order": "none"}, "run_times": {"this_property": ["Our DFT code, r²SCAN single point with Bader charges (8 atoms, 784 k-points): 24 s on 4 vCPUs (AMD EPYC)."]}}